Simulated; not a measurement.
{"formula": "YCuZrS4", "space_group": "Imma", "property": "relaxed structure and formation energy", "method": {"name": "r²SCAN", "program": "dft", "known_error": "On compounds other than oxides and halides in our tests, it missed measured formation enthalpies by 0.06 eV per atom and volumes by 1.6% on average. Its competing phases and elements may have used any of our builds. Put on one zero, their energies agreed within 0.13 meV per atom in nine of ten, but about one magnetic run in fifty ended in another state."}, "notes": ["A learned potential took the relaxation's first steps, and DFT finished it. No distortion of lower symmetry was looked for, except any that an order of spins or orbitals brings, so the crystal may be unstable against one.", "The hull is built from a list of measured and predicted phases of these elements, in the same method. Most of those were relaxed by a learned potential and then loosely by DFT, which in a few left the potential's cell as it was.", "In our tests the cohesive energies of 22 transition metals missed by 0.4 eV per atom on average, and a compound carries its elements' errors in proportion.", "A label such as S1 counts that element's sites, in the structure's order.", "Our list of phases has no other structure of this formula, so none was compared.", "r²SCAN puts Cu's and Ag's filled d levels too high, so such a compound's gap is typically 0.6 to 1.1 eV too narrow, and can close."], "caution": "Some of these results are doubtful; see the notes after them.", "values": {"formation_energy_eV_per_atom": -1.683, "energy_above_hull_meV_per_atom": 8, "cohesive_energy_eV_per_atom": 5.33, "band_gap_eV": 0.14, "gap_is_direct": true, "least_direct_gap_eV": 0.14, "density_g_per_cm3": 4.06, "volume_Å3_per_atom": 21.73, "magnetic_order": "none", "dimensions_of_bonding": 3, "is_polar": false, "nearest_neighbours_Å": {"Cu–S": 2.31, "Zr–S": 2.56, "Y–S": 2.7}, "neighbours": {"Y": "6 S (4 at 2.70 and 2 at 2.73 Å) [YS₆ octahedron, angles 86 to 94°]", "Cu": "4 S (2 at 2.31 and 2 at 2.39 Å) [CuS₄ tetrahedron, angles 104 to 113°]", "Zr": "6 S (2 at 2.56 and 4 at 2.60 Å) [ZrS₆ octahedron]", "S1": "1 Cu at 2.39 Å, 2 Zr at 2.60 Å and 1 Y at 2.73 Å", "S2": "1 Cu at 2.31 Å, 1 Zr at 2.56 Å and 2 Y at 2.70 Å"}, "shortest_distances_of_other_pairs_Å": {"Zr–Zr": 3.73, "Y–Zr": 3.78, "Y–Y": 3.8}, "lowest_mixture_of_other_formulas": [{"formula": "Cu4Zr7S16", "space_group": "R3m", "share_of_atoms": 0.551, "formation_energy_eV_per_atom": -1.464, "structure_is_by_analogy": true}, {"formula": "YCuS2", "space_group": "Pnma", "share_of_atoms": 0.245, "formation_energy_eV_per_atom": -1.603, "structure_is_from": "the Materials Project"}, {"formula": "Y2S3", "space_group": "Ia-3", "share_of_atoms": 0.204, "formation_energy_eV_per_atom": -2.408, "structure_is_by_analogy": true}], "energy_above_that_mixture_meV_per_atom": 8}, "structure": {"cell": {"a": 7.468, "b": 7.609, "c": 10.706}, "sites": [["Y", "4a", 0, 0, 0], ["Cu", "4e", 0, 0.25, 0.6218], ["Zr", "4c", 0.25, 0.25, 0.25], ["S", "8h", 0, 0.0113, 0.2548], ["S", "8i", 0.2446, 0.25, 0.4891]], "relaxed_in": "r²SCAN", "before_relaxation": {"source": "a calculated one from the Alexandria database", "space_group": "Imma", "cell": {"a": 7.486, "b": 7.654, "c": 10.746}, "sites": [["Y", "4a", 0, 0, 0], ["Cu", "4e", 0, 0.25, 0.6225], ["Zr", "4c", 0.25, 0.25, 0.25], ["S", "8h", 0, 0.0114, 0.2549], ["S", "8i", 0.2446, 0.25, 0.4894]]}}, "notes_on_the_results": {"notes": ["With a gap as narrow as this crystal's, r²SCAN can put the wrong valley lowest, as it does in Ge.", "Through its 6 S, Y shares edges with 2 Y and 4 Zr, and corners with 6 Cu. Through its 4 S, Cu shares corners with 6 Y and 6 Zr. Through its 6 S, Zr shares edges with 4 Y and 2 Zr, and corners with 6 Cu.", "The formation energy is relative to hcp Y (ferromagnetic in r²SCAN, unlike the real metal; the moments lower that metal by about 40 meV per Y atom), fcc Cu, ω-Zr (lower in r²SCAN than its usual form) and orthorhombic S₈.", "The Y₂S₃ in the mixture lies 9 meV per atom below a measured form, which is in space group P2_1/m (COD 4030479).", "No moments survive from a start with parallel spins.", "The band gap is direct, at Γ."]}, "run_times": {"relaxation_and_ground_state": ["The learned potential PET-MAD, first guess at the structure, which DFT may not use (14 atoms): 9 s on 4 vCPUs (Intel Xeon).", "r²SCAN single point, 5 runs (14 atoms): from 9 s (48 k-points, light settings) to 17 s (128 k-points) on 4 vCPUs (AMD EPYC), summing to 66 s.", "r²SCAN relaxation (14 atoms, 72 k-points, 4 steps): 11 s on 16 vCPUs (AMD EPYC).", "r²SCAN single point with band energies (14 atoms, 72 k-points, bands at 92 k-points): 9 s on 16 vCPUs (AMD EPYC).", "r²SCAN single point with band energies (14 atoms, 72 k-points, bands at 4 k-points): 13 s on 4 vCPUs (AMD EPYC).", "Together these used 11 vCPU-minutes."]}}